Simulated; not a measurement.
{"formula": "Na4SeS", "space_group": "I4_1/amd", "property": "spin–orbit splittings at the band edges", "method": {"name": "r²SCAN with spin–orbit coupling", "program": "dft", "known_error": "In our tests on 11 semiconductors with no atom heavier than tellurium, r²SCAN's split-off energies were typically 5% under the measured ones (in Carrier and Wei, arXiv:cond-mat/0403409), while its gaps are usually too narrow, and its spin splittings have had only one test against measurement (Sakano et al., arXiv:1205.3005)."}, "notes": ["The bands, and so the gap, were made self-consistent with spin–orbit coupling, with no atom moved.", "The crystal has an inversion, which with time reversal keeps every level twofold, so no band's spins are split.", "The remaining notes are on the crystal's structure and ground state.", "The gap in r²SCAN+rVV10 is typically 20 to 30% too narrow, by our tests."], "structure": {"origin_choice": 2, "cell": {"a": 6.621, "c": 13.215}, "sites": [["Na", "16f", 0.2584, 0, 0], ["Se", "4a", 0, 0.75, 0.125], ["S", "4b", 0, 0.25, 0.375]], "relaxed_in": "r²SCAN+rVV10", "starting_structure": "a calculated one from the Alexandria database"}, "values": {"r²SCAN_gap_without_the_coupling_eV": 2.88, "r²SCAN_gap_with_the_coupling_eV": 2.81, "valence_top_at": "Γ", "conduction_bottom_at": "Γ", "valence_split_off_energy_eV": 0.22, "valence_spin_splitting_meV": 0, "valence_spin_splitting_coefficient_α_eV_Å": 0, "conduction_spin_splitting_meV": 0, "conduction_spin_splitting_coefficient_α_eV_Å": 0}, "ground_state": {"method": "r²SCAN+rVV10", "program": "dft", "energy_above_hull_meV_per_atom": 3, "magnetic_order": "none"}, "notes_on_the_results": {"notes": ["Without the coupling, the valence edge at Γ has three levels within 24 meV. With it, the second pair of levels there lies 23 meV lower than the first, and the third 235 meV lower. That fits one threefold level which the crystal field has split, with a split-off energy of 223 meV, though the levels' orbitals weren't examined.", "Without the coupling, the conduction edge isn't a threefold level that lies clear of the other bands, so it gets no split-off energy."]}, "run_times": {"this_property": ["r²SCAN single point, 2 runs (12 atoms): 9 s (32 k-points) and 14 s (147 k-points) on 4 vCPUs (Intel Xeon).", "r²SCAN single point with band energies, 2 runs (12 atoms, 32 k-points): 9 s (bands at 3 k-points) and 16 s (bands at 39 k-points) on 4 vCPUs (Intel Xeon).", "r²SCAN+SOC single point with band energies (12 atoms, 32 k-points, with a search for the band edges over many further k-points): 8 s on 16 vCPUs (Intel Xeon).", "Together these used 5.3 vCPU-minutes."]}}